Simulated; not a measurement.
{"formula": "SrPdWO6", "space_group": "P312", "property": "surface energy and band edges", "of": {"face": "(1 1 -2 0)", "termination": "O, with O at 0.64 Å beneath it as cut"}, "method": {"name": "r²SCAN on a slab, with HSE06 for the band edges that are marked so", "program": "dft", "known_error": "In our tests on ten faces, ionisation energies were on average 0.4 eV off in HSE06 and 0.8 in r²SCAN, and up to 1.1 and 1.7 too low (MgO), and seven faces' affinities 0.3 and 0.4 eV off on average, and up to 0.9 and 1.2; the surface energy is untested."}, "notes": ["The band edges are the crystal's own, and leave out the face's states in the gap.", "The cut isn't flat, but goes round some atoms.", "The cut breaks 8.3 Pd–O (2.00 Å) and 8.3 Sr–O (2.53 Å) bonds per nm², for the two new faces together.", "The slab is bare and stoichiometric. A learned potential (PET-OMat) chose its cut and starting positions, from which r²SCAN relaxed it, with its middle held. A reconstruction may have been missed.", "The values leave out spin–orbit coupling.", "The remaining notes are on the crystal's structure and ground state.", "In our tests on compounds of Rh, Ir, Pd, Pt or Au with oxygen or a halogen, the gap in r²SCAN was typically 30 to 50% narrower than HSE06's, which may itself be too wide."], "caution": "Some of these results are doubtful; see the notes after them.", "structure": {"cell": {"a": 5.215, "c": 5.342}, "sites": [["Sr", "1a", 0, 0, 0], ["Pd", "1d", "1/3", "2/3", 0.5], ["W", "1f", "2/3", "1/3", 0.5], ["O", "6l", 0.3824, 0.0112, 0.702]], "relaxed_in": "r²SCAN", "starting_structure": "a calculated one from the Alexandria database", "slab": {"atoms": 54, "thickness_A": 15.6, "surface_cell": {"a": 5.34, "b": 9.03, "gamma": 90.0}}}, "values": {"surface_energy_J_per_m2": 1.21, "ionisation_energy_eV": 7.02, "electron_affinity_eV": 5.09, "ionisation_energy_hse06_eV": 7.96, "electron_affinity_hse06_eV": 4.79, "gap_at_face_eV": 0.54, "filled_surface_states_above_valence_top_eV": 0.11, "empty_surface_states_below_conduction_bottom_eV": 1.28, "tensile_surface_stress_averaged_over_directions_N_per_m": -0.1, "outer_atoms_move_out_from_slab_middle_A": {"O": -0.25}}, "ground_state": {"method": "r²SCAN", "program": "dft", "energy_above_hull_meV_per_atom": 86, "magnetic_order": "none"}, "notes_on_the_results": {"notes": ["The surface stress isn't converged with thickness: a thinner slab gives 0.1 N/m."]}, "run_times": {"this_property": ["The learned potential PET-OMat, first guess at the structure, which DFT may not use (9 atoms): 6 s on 4 vCPUs (AMD EPYC).", "The learned potential PET-OMat, screening and relaxations of candidate slabs, 5 runs (at most 128 atoms): from 82 s (1 face) to 6.5 min (13 faces) on 16 vCPUs, summing to 13 min.", "r²SCAN single point, 20 runs: from 26 s (54 atoms, 12 k-points, cell with vacuum) to 8.0 min (90 atoms, 44 k-points, cell with vacuum) on 16 vCPUs, summing to 34 min.", "r²SCAN single point, 7 runs: from 19 s (9 atoms, 84 k-points) to 66 s (36 atoms, 6 k-points, cell with vacuum) on 4 vCPUs (Intel Xeon), summing to 4.6 min.", "r²SCAN relaxation in a fixed cell, 8 runs (cell with vacuum): from 37 s (36 atoms, 6 k-points, 8 steps) to 2.0 min (72 atoms, 8 k-points, 8 steps) on 16 vCPUs, summing to 10 min.", "r²SCAN single point with band energies, 4 runs (cell with vacuum): from 2.5 min (81 atoms, 16 k-points, bands at 14 k-points) to 2.7 min (72 atoms, 12 k-points, bands at 18 k-points) on 16 vCPUs (Intel Xeon), summing to 10 min.", "r²SCAN single point with band energies, 2 runs (9 atoms, bands at 1 k-point): 10 s (4×4×4 k-mesh) and 11 s (81 k-points) on 4 vCPUs (Intel Xeon).", "HSE06 single point with band energies (9 atoms, 81 k-points, bands at 2 k-points): 24 s on 16 vCPUs (Intel Xeon).", "HSE06 single point, 4 runs (6 k-points, cell with vacuum): from 1.7 min (36 atoms) to 4.7 min (54 atoms) on 16 vCPUs (Intel Xeon), summing to 13 min.", "Together these used 22 vCPU-hours.", "These runs were for 7 cuts of its faces together."]}}